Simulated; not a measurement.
{"material": "amorphous SiO₂/largely crystalline HfO₂ with an oxide layer of La, at 3.6×10¹⁴ cations/cm²", "family": "thinner and thicker dipole layers between amorphous silica and largely crystalline hafnia", "design": {"dopant": "La", "codopant": null, "share": 50, "cations": 4}, "added_cations_1e14_per_cm2": {"La": 3.63}, "method": "Learned potentials made this structure. NEP89 quenched the two films, and PET-MAD relaxed them, and then, with every mass set to 25 u, melted the middle of the stack at 5000 K, held it at 3200 K for 4.5 ps, cooled it to 1400 K in 9 ps and then to 100 K, and relaxed it. r²SCAN at 500 eV (PAW, Γ point, dipole correction) then relaxed it for up to 12 steps, towards 0.12 eV/Å. Atoms tagged 0 stayed where the potentials put them, and those tagged 2 moved as one body. The undoped stacks' and crystalline oxides' values were calculated beforehand in the DFT code, with the same PAW files. A threshold shift is the vacuum step of a blank, which is the same stack with a layer of HfO₂, less this stack's. The blank's layer has as many cations as this one. What HSE06 adds to the blank is taken from a blank with eight. No cell was tested for whether bonds still join the silica to the hafnia.", "check_against_measurements": "At this dose the method failed its check. With La, Al and Y, mean shifts from the blank were 0.165 V off, where predicting no shift gives 0.166, though the three came out in the measured order. From the stack with no layer, which wasn't the check's zero, they were 0.05 V off. The measured values were interpolated or scaled from other doses, and the other elements and quantities are unchecked at this one. Measured with La alone, in other stacks: −55 mV for each 10¹⁴/cm² (Suarez-Segovia et al., IEEE Electron Device Letters), and −0.35 V from a cap of unknown dose (Sato et al., VLSI Symposium 2008).", "limits": "There is no silicon channel, gate metal or fixed charge, and the layer was put at the interface by hand. The potentials have no explicit long-range electrostatics. PET-MAD's energies favour large dipoles more than r²SCAN's do, so it probably exaggerates differences between layers. The slab's free faces can set its gap. The melt's height is fixed by an assumed volume for each oxide, which the added thickness mostly repeats.", "note": "This is one small glass. Its step scatters from glass to glass by 0.6 to 1.2 V, depending on the layer, so only the mean of many is a prediction. A state's shares are as the DFT code divides it among the atoms, and another division would give other shares.", "zero_of_the_shifts": "The blank only adds HfO₂ to HfO₂, which should shift nothing, yet its vacuum step lies 0.21 ± 0.05 V from that of the stack with no layer, for an unknown cause. So the zero of these shifts is unsure by about that much, and those from the blank were mostly more negative than the measured ones.", "threshold_shift_of_all_cells_V": {"mean": -0.358, "standard_error": 0.069, "cells": 128, "mean_from_the_stack_with_no_layer": -0.145}, "r2SCAN": {"vacuum_step_hafnia_less_silica_eV": -0.609, "slab_gap_eV": 3.99, "highest_filled_state_shares": {"O": 0.95, "Si": 0.0, "Hf": 0.05, "La": 0.0}, "lowest_empty_state_shares": {"O": 0.52, "Si": 0.39, "Hf": 0.02, "La": 0.08}, "threshold_shift_V": -1.471, "largest_force_left_eV_per_angstrom": 0.053, "dopants": {"La": {"effective_coordination_number": 5.82, "oxygen_bond_angstrom": 2.471, "share_of_its_oxygens_on_Si": 0.65, "share_of_its_oxygens_on_Hf": 0.61}}, "Si_O_Si_bridges": 37, "oxygens_on_one_Si": 22, "O_O_bonds": 0}, "structure_from_the_learned_potentials": {"cell_angstrom": [10.5, 10.5, 28.0], "elements": "O O O O O Si O Si O O O O Si O Si O Si O Si O O O O Si O Si Si Si O Si O O O Si O Si Si O Si Si O O Si O O Si O Si O O O O O O O Si Si O O O O Si O O O O O O Si O O Si O Hf O O O O Hf Hf O O Hf O O Hf O O Hf O Hf O O O O O Hf O Hf O O O O O O O Hf O O O Hf Hf Hf O O Hf O Hf Hf O O O Hf Hf Hf O O O O O O Hf Hf Hf O O Hf O O O O O O Hf O O O O La La La O La O", "tags": "0001011101010110011000000001011011100000001011011100110001011111101111011222212112112211212122221211222212212112211212122211112221121112111112121111111111", "positions_angstrom": [[1.98, 3.914, 7.846], [7.871, 2.614, 7.964], [5.545, 5.747, 6.468], [5.105, 8.239, 10.368], [4.013, 0.08, 5.888], [7.876, 0.058, 14.836], [0.806, 4.97, 10.027], [2.422, 3.11, 13.55], [9.98, 6.447, 5.086], [9.152, 4.478, 18.106], [4.756, 4.007, 8.236], [5.069, 0.051, 11.812], [0.583, 4.335, 8.576], [7.149, 9.701, 9.72], [6.687, 7.737, 14.1], [0.914, 9.46, 8.826], [7.845, 2.907, 6.349], [3.594, 2.225, 12.857], [2.041, 0.012, 9.434], [8.814, 4.104, 5.828], [8.344, 1.584, 5.514], [6.611, 7.559, 8.145], [1.002, 4.284, 5.432], [5.262, 9.753, 6.504], [1.362, 9.98, 6.312], [8.335, 0.04, 6.036], [10.143, 5.045, 5.927], [8.606, 5.167, 14.019], [5.351, 8.254, 5.88], [2.764, 4.436, 16.186], [7.411, 0.243, 16.453], [2.798, 0.661, 8.14], [8.963, 5.58, 15.746], [8.377, 10.252, 10.663], [2.758, 9.527, 10.496], [9.176, 7.733, 5.725], [5.084, 4.227, 6.666], [10.095, 8.07, 7.021], [2.203, 3.553, 6.258], [0.196, 9.522, 7.377], [6.27, 3.27, 6.098], [4.989, 9.603, 8.091], [5.004, 8.914, 11.858], [9.394, 0.018, 7.291], [9.604, 3.716, 14.487], [4.191, 3.529, 9.611], [2.123, 1.965, 5.953], [1.946, 5.048, 11.191], [9.173, 0.853, 9.73], [3.334, 4.556, 10.423], [6.756, 10.362, 6.375], [8.835, 9.25, 5.107], [7.371, 6.312, 14.048], [7.912, 0.674, 11.947], [10.26, 2.956, 8.748], [2.582, 0.539, 6.54], [6.294, 7.138, 6.598], [2.064, 6.499, 11.732], [7.734, 7.048, 5.917], [5.383, 7.622, 15.101], [1.265, 2.17, 14.178], [6.569, 1.681, 16.123], [4.856, 2.318, 10.28], [1.594, 3.889, 12.314], [1.857, 1.288, 10.458], [10.331, 5.324, 7.529], [5.066, 1.76, 16.552], [8.25, 3.082, 10.587], [8.825, 2.377, 9.266], [3.666, 8.843, 12.862], [3.7, 4.014, 5.85], [5.982, 8.766, 9.106], [0.087, 1.779, 16.801], [1.877, 7.355, 21.386], [5.374, 0.672, 22.914], [0.126, 0.985, 21.087], [5.373, 3.479, 22.852], [3.053, 4.15, 14.591], [8.877, 2.105, 21.381], [0.16, 1.122, 18.679], [7.083, 7.775, 17.129], [1.874, 0.672, 22.909], [3.007, 0.446, 11.961], [5.569, 2.523, 19.154], [5.378, 8.732, 22.86], [5.377, 7.356, 21.39], [0.198, 8.734, 14.596], [3.73, 8.162, 16.972], [3.627, 10.021, 22.485], [1.89, 7.516, 19.281], [0.128, 10.023, 22.483], [6.776, 1.316, 14.479], [3.626, 0.986, 21.094], [8.877, 5.92, 22.911], [5.372, 5.918, 22.914], [7.13, 8.764, 20.909], [0.828, 0.199, 14.802], [0.126, 6.238, 21.092], [9.993, 3.67, 16.409], [5.143, 7.696, 19.088], [1.875, 5.919, 22.907], [3.626, 6.239, 21.091], [1.873, 3.479, 22.846], [7.126, 6.24, 21.098], [7.522, 2.846, 16.733], [3.62, 3.509, 20.896], [0.124, 4.768, 22.476], [4.5, 0.017, 18.561], [0.126, 8.759, 20.906], [7.835, 4.067, 13.014], [3.454, 8.392, 14.929], [3.622, 4.769, 22.478], [5.375, 2.105, 21.385], [8.829, 2.092, 19.244], [1.135, 4.904, 16.234], [7.128, 10.022, 22.49], [3.891, 5.442, 16.737], [1.875, 2.104, 21.378], [7.365, 3.484, 18.735], [1.879, 8.73, 22.855], [8.875, 3.481, 22.85], [0.121, 3.51, 20.893], [5.273, 6.78, 17.268], [3.348, 8.918, 18.78], [0.149, 8.423, 18.774], [1.488, 9.932, 18.346], [7.124, 3.513, 20.899], [7.126, 0.99, 21.1], [8.878, 8.731, 22.863], [10.231, 7.404, 17.086], [8.852, 7.435, 19.278], [7.124, 4.77, 22.482], [8.436, 6.36, 17.621], [3.873, 1.926, 18.262], [9.907, 6.122, 13.483], [8.881, 0.673, 22.911], [0.289, 6.823, 15.208], [1.965, 1.873, 19.244], [6.647, 5.329, 18.055], [9.398, 10.025, 18.608], [1.289, 10.431, 12.869], [3.635, 8.763, 20.904], [2.194, 6.96, 14.745], [8.877, 7.358, 21.391], [2.816, 3.09, 17.038], [2.627, 10.124, 15.356], [9.344, 9.065, 11.103], [7.637, 9.018, 14.49], [9.707, 2.497, 12.504], [6.286, 2.297, 12.169], [7.047, 9.593, 18.665], [6.184, 8.151, 12.63], [0.63, 8.216, 12.097], [9.308, 0.65, 14.445]]}, "structure_after_r2SCAN": {"cell_angstrom": [10.5, 10.5, 28.0], "elements": "O O O O O Si O Si O O O O Si O Si O Si O Si O O O O Si O Si Si Si O Si O O O Si O Si Si O Si Si O O Si O O Si O Si O O O O O O O Si Si O O O O Si O O O O O O Si O O Si O Hf O O O O Hf Hf O O Hf O O Hf O O Hf O Hf O O O O O Hf O Hf O O O O O O O Hf O O O Hf Hf Hf O O Hf O Hf Hf O O O Hf Hf Hf O O O O O O Hf Hf Hf O O Hf O O O O O O Hf O O O O La La La O La O", "tags": "0001011101010110011000000001011011100000001011011100110001011111101111011222212112112211212122221211222212212112211212122211112221121112111112121111111111", "positions_angstrom": [[1.98, 3.914, 7.846], [7.871, 2.614, 7.964], [5.545, 5.747, 6.468], [5.185, 8.149, 10.347], [4.013, 0.08, 5.888], [8.078, -0.109, 14.745], [0.848, 4.923, 10.044], [2.565, 2.939, 13.464], [9.98, 6.447, 5.086], [9.435, 4.266, 18.081], [4.756, 4.007, 8.236], [5.186, -0.092, 11.836], [0.583, 4.335, 8.576], [7.164, 9.71, 9.672], [6.876, 7.563, 14.027], [0.914, 9.46, 8.826], [7.845, 2.907, 6.349], [3.719, 2.073, 12.725], [2.064, -0.021, 9.438], [8.814, 4.104, 5.828], [8.344, 1.584, 5.514], [6.611, 7.559, 8.145], [1.002, 4.284, 5.432], [5.262, 9.753, 6.504], [1.362, 9.98, 6.312], [8.335, 0.04, 6.036], [10.143, 5.045, 5.927], [8.824, 4.981, 14.011], [5.351, 8.254, 5.88], [3.001, 4.206, 16.148], [7.665, 0.051, 16.381], [2.798, 0.661, 8.14], [9.168, 5.344, 15.724], [8.43, 10.189, 10.598], [2.915, 9.492, 10.392], [9.176, 7.733, 5.725], [5.084, 4.227, 6.666], [10.095, 8.07, 7.021], [2.203, 3.553, 6.258], [0.196, 9.522, 7.377], [6.27, 3.27, 6.098], [4.989, 9.603, 8.091], [5.15, 8.772, 11.856], [9.394, 0.018, 7.291], [9.876, 3.538, 14.432], [4.27, 3.476, 9.619], [2.123, 1.965, 5.953], [2.012, 4.977, 11.196], [9.211, 0.826, 9.697], [3.399, 4.477, 10.446], [6.756, 10.362, 6.375], [8.835, 9.25, 5.107], [7.622, 6.174, 14.01], [8.013, 0.554, 11.931], [10.26, 2.956, 8.748], [2.582, 0.539, 6.54], [6.294, 7.138, 6.598], [2.109, 6.436, 11.729], [7.734, 7.048, 5.917], [5.597, 7.434, 15.04], [1.45, 1.923, 14.05], [6.843, 1.506, 16.087], [4.985, 2.265, 10.223], [1.7, 3.799, 12.314], [1.829, 1.169, 10.545], [10.331, 5.324, 7.529], [5.351, 1.613, 16.537], [8.251, 2.995, 10.601], [8.833, 2.351, 9.255], [3.827, 8.661, 12.848], [3.7, 4.014, 5.85], [5.993, 8.761, 9.09], [0.365, 1.512, 16.715], [2.202, 7.134, 21.349], [5.699, 0.451, 22.877], [0.451, 0.764, 21.05], [5.698, 3.258, 22.815], [3.247, 3.904, 14.547], [9.202, 1.884, 21.344], [0.465, 0.884, 18.623], [7.355, 7.533, 17.064], [2.199, 0.451, 22.872], [3.084, 0.232, 11.973], [5.893, 2.282, 19.132], [5.703, 8.511, 22.823], [5.702, 7.135, 21.353], [0.346, 8.526, 14.718], [4.01, 7.952, 16.939], [3.952, 9.799, 22.448], [2.209, 7.302, 19.256], [0.453, 9.801, 22.446], [6.993, 1.166, 14.44], [3.951, 0.765, 21.057], [9.202, 5.698, 22.874], [5.696, 5.697, 22.876], [7.455, 8.543, 20.872], [1.017, -0.009, 14.83], [0.451, 6.017, 21.054], [10.202, 3.414, 16.36], [5.447, 7.477, 19.038], [2.2, 5.697, 22.87], [3.951, 6.018, 21.054], [2.198, 3.258, 22.809], [7.45, 6.019, 21.061], [7.842, 2.638, 16.69], [3.944, 3.287, 20.859], [0.448, 4.547, 22.439], [4.793, -0.188, 18.503], [0.451, 8.538, 20.868], [8.007, 3.876, 13.072], [3.664, 8.201, 14.908], [3.947, 4.548, 22.44], [5.7, 1.883, 21.348], [9.152, 1.867, 19.195], [1.367, 4.648, 16.204], [7.452, 9.801, 22.452], [4.14, 5.236, 16.646], [2.2, 1.883, 21.341], [7.666, 3.267, 18.717], [2.204, 8.509, 22.818], [9.2, 3.259, 22.813], [0.446, 3.289, 20.856], [5.539, 6.549, 17.219], [3.655, 8.707, 18.746], [0.461, 8.179, 18.748], [1.783, 9.689, 18.294], [7.449, 3.292, 20.862], [7.451, 0.768, 21.063], [9.203, 8.51, 22.826], [10.531, 7.096, 17.109], [9.132, 7.224, 19.248], [7.449, 4.548, 22.445], [8.701, 6.131, 17.609], [4.176, 1.725, 18.249], [10.113, 5.958, 13.472], [9.206, 0.452, 22.874], [0.533, 6.589, 15.219], [2.262, 1.623, 19.211], [6.908, 5.089, 18.027], [9.705, 9.784, 18.556], [1.407, 10.111, 12.885], [3.96, 8.541, 20.867], [2.417, 6.764, 14.75], [9.202, 7.137, 21.354], [3.094, 2.88, 17.029], [2.836, 9.94, 15.313], [9.376, 8.97, 10.982], [7.809, 8.869, 14.371], [9.856, 2.291, 12.457], [6.37, 2.172, 12.139], [7.365, 9.341, 18.618], [6.341, 7.952, 12.557], [0.517, 8.015, 12.142], [9.51, 0.471, 14.342]]}, "run_times": ["melt and quench of 2 cells with the learned potential PET-MAD, 64 runs (154 atoms): 1,943 to 4,357 s each on 4 vCPUs (AMD EPYC, Intel Xeon).", "r²SCAN relaxation, 128 runs (154 atoms): 103 to 865 s each on 16 vCPUs (AMD EPYC, Intel Xeon).", "HSE06 single point, 4 runs (154 atoms): 361 to 417 s each on 16 vCPUs (AMD EPYC)."]}